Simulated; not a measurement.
{"formula": "Mg2Ru2SnGe", "space_group": "P4mm", "property": "orbital make-up of the electronic states", "method": {"name": "r²SCAN, with Löwdin's projections of the states", "program": "our DFT code", "known_error": "In our tests on 61 crystals, our DFT code and VASP agreed within 0.05 eV on a centre and 1 point on a share nine times in ten, but another choice of orbitals often changes a share by 10 to 60% of itself, and typically moves a centre by 0.1 eV, or by 0.3 for an early metal's d and 0.7 for a metal's p."}, "notes": ["Our DFT code projects the states on free atoms' orbitals, made orthogonal by Löwdin's method, and our own script averages over energy, so counts and shares are approximate.", "A shell's centre is the mean energy of the middle 80% of its filled states, over all its element's atoms, and its marks are the means around their 10% and 90% points. Its count includes its share of the bonds, so a formally empty shell has one too.", "Energies are from the Fermi level, and states are counted down to −12 eV, or −17 for Sn 5s, Sn 5p, Ge 4s and Ge 4p. A shell may have gaps between its marks, so its centre is a mean and needn't be a level. Weight in a distant band can pull a mark far out, and the centre too.", "Densities of states are of both spins, and are converged to about 5%, except beside narrow peaks and in dips. Those at the Fermi level are averaged over about 0.1 eV, so beside a steep edge they take in its tail.", "The rest of the states lies in shells that aren't named, such as most elements' outer s, or in no orbital, as between the atoms. Most metals' empty p shells aren't projected on, so their neighbours' counts and shares take in part of that weight.", "These states are calculated without spin–orbit coupling, which would split Sn 5p."], "values": {"filled_shells": {"Ru 4d": {"electrons_per_atom": 7.7, "centre_eV": -1.93, "lower_mark_eV": -4.2, "upper_mark_eV": -0.5}, "Sn 5s": {"electrons_per_atom": 1.5, "centre_eV": -7.66, "lower_mark_eV": -8.6, "upper_mark_eV": -3.0}, "Sn 5p": {"electrons_per_atom": 3.2, "centre_eV": -2.84, "lower_mark_eV": -4.8, "upper_mark_eV": -0.8}, "Ge 4s": {"electrons_per_atom": 1.5, "centre_eV": -8.66, "lower_mark_eV": -9.7, "upper_mark_eV": -3.8}, "Ge 4p": {"electrons_per_atom": 3.1, "centre_eV": -3.02, "lower_mark_eV": -4.8, "upper_mark_eV": -0.8}}, "states_at_the_fermi_level_per_eV_per_atom": 0.35, "mean_states_per_eV_per_atom_in_ranges_from_the_fermi_level": {"−1.5 to 0 eV": 0.97, "−0.3 to 0 eV": 0.52, "0 to 0.3 eV": 0.26, "0 to 1.5 eV": 0.31}, "shares_at_the_fermi_level_percent": {"Ru 4d": 73, "Ge 4p": 9, "Sn 5p": 9, "Ge 4s": 1, "the rest": 6}, "states_at_the_fermi_level_per_eV_per_atom_of_its_element": {"Ru 4d": 0.76, "Sn 5s": 0.005, "Sn 5p": 0.19, "Ge 4s": 0.026, "Ge 4p": 0.2}}, "structure": {"cell": {"a": 4.257, "c": 6.173}, "sites": [["Mg", "1a", 0, 0, 0], ["Mg", "1b", 0.5, 0.5, 0.4107], ["Ru", "2c", 0.5, 0, 0.7179], ["Sn", "1a", 0, 0, 0.4603], ["Ge", "1b", 0.5, 0.5, 0.9254]], "relaxed_in": "r²SCAN", "starting_structure": "a calculated one from the Open Quantum Materials Database"}, "ground_state": {"method": "r²SCAN", "program": "our DFT code", "energy_above_hull_meV_per_atom": 16, "magnetic_order": "none"}, "notes_on_the_results": {"notes": ["Within 1.5 eV of the Fermi level the density of states, per eV and atom and averaged over about 0.1 eV, is highest (1.50) at −0.85 eV. It stays above half of that from −1.28 to −0.28 eV. Within 1.5 eV of the Fermi level it is lowest (0.17) at +0.40 eV."]}, "run_times": {"this_property": ["Our DFT code, r²SCAN single point with density of states (6 atoms, 384 k-points, 2,816-point k-mesh for the density of states): 64 s on 4 vCPUs (AMD EPYC)."]}}